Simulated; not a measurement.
{"series": "Knocking Ge, kicked with any ligands of its own, off Si₀.₅Ge₀.₅(100)-(2×1), with one H on each dimer atom, along the normal, after a modification (added HF)", "what_changes": "the coverage, and with it the site", "about": "These values are gathered from the members' own records, and the series may have further members that aren't given here. A pair of members is compared in the methods that have both. The methods disagree on it if two put it in opposite orders, each by more than any stated margin, and it's otherwise too close to tell if one is within that margin. Signs are counted likewise. A percentage is null where the mean size is within the margin. Agreement between methods doesn't show that they're right.", "quantities": [{"quantity": "the least kick that takes it off, in eV", "methods_and_checks": ["Molecular dynamics in r²SCAN in VASP, on few k-points, with each threshold found to within 3%. Where surfaces are compared, each has one site, chosen for its few bonds to the host, and beside a foreign atom if any is. It needn't be the easiest site. A group's atoms all get the same velocity, and the threshold for a recoil of just one of them could be quite different. A sample was searched again in other functionals. Three thresholds in r²SCAN were checked against electron-beam damage. A threshold's largest part is the energy to free an atom, which was checked by 24 elements' cohesive energies, without zero-point or spin–orbit terms. In r²SCAN those are a mean of 0.36 eV (6%) off, and the differences between elements 0.51 eV (25%), of which 94% have the right sign. The three thresholds meet the marks that were set beforehand, and those differences miss theirs, of 20%. Neither check has a surface of this sort, so it's unchecked."], "members": [{"member": "none: GeH from atom 51, with 3 bonds to Ge and Si", "note": "After a weaker kick it comes back while moving fast sideways, and might then bounce off.", "r²SCAN": 8.51}, {"member": "1 in the cell, or 0.8 per nm²: GeH₂ from atom 69, with 2 bonds to Ge and Si", "r²SCAN": 5.25}, {"member": "2 in the cell, or 1.6 per nm²: GeH₂ from atom 80, with 2 bonds to Ge and Si", "r²SCAN": 5.35}, {"member": "3 in the cell, or 2.4 per nm²: GeH₂ from atom 77, with 2 bonds to Ge and Si", "r²SCAN": 5.49}, {"member": "4 in the cell, or 3.3 per nm²: GeH₂ from atom 65, with 2 bonds to Si", "r²SCAN": 6.2}, {"member": "6 in the cell, or 4.9 per nm²: GeH₂SiF₃ from atom 65, with 1 bond to Si", "note": "After a weaker kick it comes back while moving fast sideways, and might then bounce off. Its own record lists doubts.", "r²SCAN": 4.44}]}, {"quantity": "the frozen removal energy, in eV", "methods_and_checks": ["In VASP, on few k-points. The energy to take the kicked atoms far away with every atom frozen, theirs and the slab's, as single points on the r²SCAN structure. The slab and the free atoms are each neutral, and each the lowest that a few starting spins led to. The other methods start from r²SCAN's electronic states, and only rVV10 has long-range dispersion. Nothing relaxes, so it's more than a desorption energy. It can't be measured."], "members": [{"member": "none: GeH from atom 51, with 3 bonds to Ge and Si", "r²SCAN": 6.03, "r²SCAN+rVV10": 6.19, "PBEsol": 6.09, "RPBE": 5.15, "HSE06": 6.12}, {"member": "1 in the cell, or 0.8 per nm²: GeH₂ from atom 69, with 2 bonds to Ge and Si", "r²SCAN": 4.33, "r²SCAN+rVV10": 4.52, "PBEsol": 4.35, "RPBE": 3.5, "HSE06": 4.32}, {"member": "2 in the cell, or 1.6 per nm²: GeH₂ from atom 80, with 2 bonds to Ge and Si", "r²SCAN": 4.33, "r²SCAN+rVV10": 4.54, "PBEsol": 4.35, "RPBE": 3.49, "HSE06": 4.31}, {"member": "3 in the cell, or 2.4 per nm²: GeH₂ from atom 77, with 2 bonds to Ge and Si", "r²SCAN": 4.42, "r²SCAN+rVV10": 4.61, "PBEsol": 4.4, "RPBE": 3.62, "HSE06": 4.4}, {"member": "4 in the cell, or 3.3 per nm²: GeH₂ from atom 65, with 2 bonds to Si", "r²SCAN": 4.58, "r²SCAN+rVV10": 4.79, "PBEsol": 4.58, "RPBE": 3.75, "HSE06": 4.55}, {"member": "6 in the cell, or 4.9 per nm²: GeH₂SiF₃ from atom 65, with 1 bond to Si", "note": "Its own record lists doubts.", "r²SCAN": 2.81, "r²SCAN+rVV10": 3.1, "PBEsol": 2.89, "RPBE": 2.28, "HSE06": 2.74}], "agreement": {"margin": 0.1, "all methods": {"on_each_member's_sign": {"agree": 6, "disagree": 0}, "on_each_pair's_order": {"agree": 12, "disagree": 0, "too_close_to_tell": 3}}, "r²SCAN+rVV10 against r²SCAN": {"on_each_member's_sign": {"agree": 6, "disagree": 0}, "on_each_pair's_order": {"agree": 12, "disagree": 0, "too_close_to_tell": 3}, "mean_difference": 0.208, "mean_absolute_difference_as_percent_of_the_mean_size": 4.7, "mean_absolute_difference_in_changes_between_members_as_percent_of_their_mean_size": 4.3}, "PBEsol against r²SCAN": {"on_each_member's_sign": {"agree": 6, "disagree": 0}, "on_each_pair's_order": {"agree": 12, "disagree": 0, "too_close_to_tell": 3}, "mean_difference": 0.0267, "mean_absolute_difference_as_percent_of_the_mean_size": 0.8, "mean_absolute_difference_in_changes_between_members_as_percent_of_their_mean_size": 4.0}, "RPBE against r²SCAN": {"on_each_member's_sign": {"agree": 6, "disagree": 0}, "on_each_pair's_order": {"agree": 12, "disagree": 0, "too_close_to_tell": 3}, "mean_difference": -0.785, "mean_absolute_difference_as_percent_of_the_mean_size": 17.8, "mean_absolute_difference_in_changes_between_members_as_percent_of_their_mean_size": 11.0}, "HSE06 against r²SCAN": {"on_each_member's_sign": {"agree": 6, "disagree": 0}, "on_each_pair's_order": {"agree": 12, "disagree": 0, "too_close_to_tell": 3}, "mean_difference": -0.01, "mean_absolute_difference_as_percent_of_the_mean_size": 0.9, "mean_absolute_difference_in_changes_between_members_as_percent_of_their_mean_size": 5.1}}}]}